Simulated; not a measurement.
{"formula": "PdCu5Zn6", "space_group": "Cmmm", "property": "plasma frequency and Fermi velocity", "method": {"name": "r²SCAN", "program": "The DFT code and BoltzTraP2 26.3.1", "known_error": "In our tests on 28 metals, its plasma frequencies missed the measured ones by 13% in the median and were mostly too high, most of all in the magnets Fe and FeSn, at 1.7 and 2.6 times the measured."}, "notes": ["BoltzTraP2 interpolated the bands from 4354 irreducible k-points. The sums over the Fermi surface are at 300 K, without spin–orbit coupling. The plasma frequency is Drude's, unscreened. All electrons are taken to have one mean free path λ, which isn't calculated. Correlations that make electrons heavier are left out."], "structure": {"cell": {"a": 3.937, "b": 11.84, "c": 6.564}, "sites": [["Pd", "2a", 0, 0, 0], ["Cu", "2d", 0, 0, 0.5], ["Cu", "4i", 0, 0.3295, 0], ["Cu", "4j", 0, 0.3322, 0.5], ["Zn", "4l", 0, 0.5, 0.257], ["Zn", "8n", 0, 0.1678, 0.2545]], "relaxed_in": "r²SCAN", "starting_structure": "a calculated one from the Alexandria database"}, "values": {"plasma_frequency_eV": 8.18, "rms_fermi_velocity_1e5_m_per_s": 11.4, "resistivity_times_mean_free_path_1e-16_ohm_m2": 8.57, "lowest_plasma_frequency_eV": 7.8, "highest_plasma_frequency_eV": 8.61, "resistivity_times_mean_free_path_along_best_axis_1e-16_ohm_m2": 7.71, "resistivity_times_mean_free_path_along_worst_axis_1e-16_ohm_m2": 9.15}, "ground_state": {"method": "r²SCAN", "program": "dft", "energy_above_hull_meV_per_atom": 13, "magnetic_order": "none"}, "notes_on_the_results": {"notes": ["The plasma frequency is 8.61 eV along a, 8.11 along c and 7.80 along b, with a root mean square of 8.18. On their own k-mesh, these sums have 0.25 states per eV and atom at the Fermi level.", "The resistivity times λ is 7.71 × 10⁻¹⁶ Ω m² along a, 9.00 along c and 9.15 along b, with a harmonic mean of 8.57.", "The remaining notes are on the crystal's structure and ground state.", "The crystal's relaxation began in space group C2/m with 12 atoms in the primitive cell, and ended within 0.03 Å of the higher symmetry of space group Cmmm."]}, "run_times": {"this_property": ["r²SCAN single point with band energies, 14 runs (12 atoms, 300 k-points): from 9 s (bands at 99 k-points) to 31 s (bands at 870 k-points) on 16 vCPUs (AMD EPYC), summing to 5.2 min.", "BoltzTraP2, band interpolation and Boltzmann transport, 4 runs (12 atoms, 8 bands): from 11 s (228 irreducible k-points) to 21 s (1,530 irreducible k-points) on 4 vCPUs (AMD EPYC), summing to 55 s.", "BoltzTraP2, band interpolation and Boltzmann transport (12 atoms, 8 bands, 4,354 irreducible k-points): 2.4 min on 32 vCPUs (AMD EPYC).", "Together these used 2.7 vCPU-hours."]}}